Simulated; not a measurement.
{"formula": "SrCrO3", "space_group": "P4/mmm", "property": "band gap", "method": {"name": "HSE06, without phonons or spin–orbit coupling", "program": "dft", "known_error": "In our tests on 44 magnetic insulators of 3d metals, HSE06 missed the measured gap, mostly an edge of absorption, by 0.7 eV on average, and was usually too wide."}, "notes": ["Whether the gap is direct is judged in the zone of the magnetic cell, which is twice as large as the crystal's primitive cell and folds its bands.", "HSE06 can hold up moments and open a false gap in a compound that is really a metal, as many with one d electron or a mixed valence are.", "The remaining notes are on the crystal's structure and ground state.", "r²SCAN+U can choose the wrong magnetic order, or give one to a crystal that really has none.", "With a U, an order of the d orbitals can distort a crystal far more than it really does."], "caution": "The crystal's structure or ground state is in some doubt; see the notes after the results.", "structure": {"cell": {"a": 3.786, "c": 3.883}, "sites": [["Sr", "1a", 0, 0, 0], ["Cr", "1d", 0.5, 0.5, 0.5], ["O", "1c", 0.5, 0.5, 0], ["O", "2e", 0, 0.5, 0.5]], "relaxed_in": "r²SCAN+U (U = 1 eV on Cr)", "starting_structure": "a calculated one from the Materials Project"}, "values": {"band_gap_eV": 0.16, "gap_type": "indirect", "least_direct_gap_eV": 0.38, "sizes_of_the_largest_moments_within_atomic_spheres_μB": {"Cr": 1.67}}, "measured": ["Measured: ordered moment 0.8 μB (tetragonal perovskite, for Cr, minority tetragonal phase)."], "ground_state": {"method": "r²SCAN+U", "program": "dft", "energy_above_hull_meV_per_atom": 46, "band_gap_eV": 0.0, "magnetic_order": "antiferromagnetic", "kind_of_order_is_decided_in_this_method": false}, "notes_on_the_results": {"notes": ["The remaining notes are on the crystal's structure and ground state.", "The crystal's structure is within 0.1 Å of space group Pm-3m.", "The crystal's relaxation began in space group Pm-3m with 5 atoms in the primitive cell, and didn't keep that symmetry.", "Another structure of this formula, one built by analogy with a form of SrMoO₃, in space group P4/mmm, which starts out like the crystal and relaxes to a lower minimum, lies 14 meV per atom below the crystal.", "The Cr ions lie on a symmetry axis and, by a rough count from the net moment, may have their d level partly filled. Uniform strains that split it led to no clearly lower state, but no run started from a Jahn–Teller distortion that alternates from ion to ion. So r²SCAN+U could have missed a gap that needs such a distortion, or an order of the orbitals or charges.", "The crystal comes out as a metal with its U, which suits insulators: a U favours moments, and an order of charges or orbitals that would open a gap can be missed."]}, "run_times": {"this_property": ["HSE06 single point with band energies, 3 runs (10 atoms, 128 k-points, bands at 3 k-points, spin-polarised): 1.8 to 3.7 min each on 16 vCPUs, summing to 7.8 min.", "PBEsol+U single point, 4 runs (10 atoms, 32 k-points, spin-polarised): 3 to 20 s each on 4 vCPUs (AMD EPYC), summing to 38 s.", "PBEsol+U search for the lowest filling of the orbitals (10 atoms, 32 k-points, spin-polarised, light settings): 24 s on 4 vCPUs (AMD EPYC).", "Together these used 2.1 vCPU-hours."]}}